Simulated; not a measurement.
{"formula": "Zr4Au3In", "space_group": "P4/mmm", "property": "orbital make-up of the electronic states", "method": {"name": "r²SCAN, with Löwdin's projections of the states", "program": "our DFT code", "known_error": "In our tests on 61 crystals, our DFT code and VASP agreed within 0.05 eV on a centre and 1 point on a share nine times in ten, but another choice of orbitals often changes a share by 10 to 60% of itself, and typically moves a centre by 0.1 eV, or by 0.3 for an early metal's d and 0.7 for a metal's p."}, "notes": ["Our DFT code projects the states on free atoms' orbitals, made orthogonal by Löwdin's method, and our own script averages over energy, so counts and shares are approximate.", "A shell's centre is the mean energy of the middle 80% of its filled states, over all its element's atoms, and its marks are the means around their 10% and 90% points. Its count includes its share of the bonds, so a formally empty shell has one too.", "Energies are from the Fermi level, and states are counted down to −12 eV, or −17 for Zr 4d, In 5s and In 5p. A shell may have gaps between its marks, so its centre is a mean and needn't be a level. Weight in a distant band can pull a mark far out, and the centre too.", "Densities of states are of both spins, and are converged to about 5%, except beside narrow peaks and in dips. Those at the Fermi level are averaged over about 0.1 eV, so beside a steep edge they take in its tail.", "The rest of the states lies in shells that aren't named, such as most elements' outer s, or in no orbital, as between the atoms. Most metals' empty p shells aren't projected on, so their neighbours' counts and shares take in part of that weight.", "These states are calculated without spin–orbit coupling, which would split Au 5d and In 5p."], "caution": "The crystal's structure or ground state is in some doubt; see the notes after the results.", "structure": {"cell": {"a": 4.411, "c": 8.311}, "sites": [["Zr", "4i", 0, 0.5, 0.2426], ["Au", "1a", 0, 0, 0], ["Au", "1b", 0, 0, 0.5], ["Au", "1c", 0.5, 0.5, 0], ["In", "1d", 0.5, 0.5, 0.5]], "relaxed_in": "r²SCAN", "starting_structure": "a calculated one from the Alexandria database"}, "values": {"filled_shells": {"Zr 4d": {"electrons_per_atom": 3.1, "centre_eV": -1.96, "lower_mark_eV": -5.6, "upper_mark_eV": -0.3}, "Au 5d": {"electrons_per_atom": 9.5, "centre_eV": -5.06, "lower_mark_eV": -5.9, "upper_mark_eV": -3.7}, "In 5s": {"electrons_per_atom": 1.2, "centre_eV": -6.08, "lower_mark_eV": -7.8, "upper_mark_eV": -2.5}, "In 5p": {"electrons_per_atom": 2.5, "centre_eV": -2.61, "lower_mark_eV": -5.7, "upper_mark_eV": -0.6}}, "states_at_the_fermi_level_per_eV_per_atom": 0.74, "mean_states_per_eV_per_atom_in_ranges_from_the_fermi_level": {"−1.5 to 0 eV": 0.79, "−0.3 to 0 eV": 0.83, "0 to 0.3 eV": 0.72, "0 to 1.5 eV": 0.66}, "shares_at_the_fermi_level_percent": {"Zr 4d": 73, "Au 5d": 7, "In 5p": 6, "the rest": 15}, "states_at_the_fermi_level_per_eV_per_atom_of_its_element": {"Zr 4d": 1.07, "Au 5d": 0.14, "In 5s": 0.011, "In 5p": 0.33}}, "ground_state": {"method": "r²SCAN", "program": "our DFT code", "energy_above_hull_meV_per_atom": 59, "magnetic_order": "antiferromagnetic"}, "notes_on_the_results": {"notes": ["Within 1.5 eV of the Fermi level the density of states, per eV and atom and averaged over about 0.1 eV, is highest (0.94) at −0.30 eV. It stays above half of that from −2.18 to +1.28 eV, which reaches beyond those 1.5 eV. Within 1.5 eV of the Fermi level it is lowest (0.34) at the upper end of that range.", "The remaining notes are on the crystal's structure and ground state.", "DFT often gives a metal weak moments that the real one lacks, so this one's may not be real."]}, "run_times": {"this_property": ["Our DFT code, r²SCAN single point with density of states, 2 runs (8 atoms, 320 k-points, 1,800-point k-mesh for the density of states, spin-polarised): 72 s to 2.2 min each on 16 vCPUs (Intel Xeon)."]}}